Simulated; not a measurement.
{"material": "amorphous Si₄₀C₃₅N₂₅ at 2.489 g/cm³", "family": "covalent amorphous films", "design": {"base": "Si", "second": "N", "second_percent": 25, "third": "C", "third_percent": 35, "fourth": null, "fourth_percent": 0, "packing": 87}, "nominal_atomic_percent": {"C": 35.0, "N": 25.0, "Si": 40.0}, "method": "One cell of this glass, which learned potentials quenched from the melt and DFT then relaxed. One cell's values scatter about the glass's. Springs hindered gas molecules from forming while it was hot, and where there is Si they also hinder any O from bonding to C or H. The density is an input. So fast a quench leaves far more dangling bonds than a real film has, and the composition may really crystallise or unmix. VASP then calculated the cells in r²SCAN+rVV10 at one k-point, without spin. A cell counts as relaxed if no force is over 0.15 eV/Å. A learned potential proposes how the ions follow a strain or a field, and directions in which it slides are pinned. That can leave one cell's modulus a fifth too high. The moduli are Voigt's averages, an upper bound. Neighbours are counted within 0.4 Å of the sum of their covalent radii but not across four-membered rings, and their means are over the atoms other than hydrogen. The mean bond length averages each kind of bond's median, and leaves out bonds to hydrogen. The formation energy is from the elements' crystals and molecules, whose runs had their own cutoff and k-meshes, with no correction. The electrons' responses are plain r²SCAN's. The spectrum is of independent electrons on a finer mesh, with the empty bands raised by HSE06's shift. The index is at 633 nm, from ε∞ in a finite field, with that spectrum's dispersion. A defect's absorption can pull a cell's index below √ε∞.", "check_against_measurements": {"summary": "Against measurements on deposited films, at their measured densities, this method's mean error, and its root-mean-square error in a change, were: Young's modulus 15% high and 31% (9 cases, and 4 with no value); index 31% high and 76% (10 cases, and 7 with no value); dielectric constant κ 4% low and 23% (13 cases, and 1 with no value). Over amorphous materials of all sorts, they were 1% high and 2% for 50 bond lengths, and 1% high and 13% for 53 coordination numbers. The index did no better than predicting no change. No formation energy or thermal conductivity was compared.", "properties": {"Young's modulus": {"bar": "missed, with an error in a change of 31%, against a bar of 22% and 143% for predicting no change", "least_change_taken_as_resolved": "37%"}, "dielectric constant κ": {"bar": "missed, with an error in a change of 23%, against a bar of 15% and 40% for predicting no change", "least_change_taken_as_resolved": "27%"}, "mean bond length": {"bar": "missed, with an error in a change of 2.7% among films, against a bar of 2% and 22% for predicting no change", "least_change_taken_as_resolved": "4%"}, "mean coordination number": {"bar": "missed, with an error in a change of 13% (15% among films), against a bar of 10% and 69% for predicting no change", "least_change_taken_as_resolved": "17%"}}, "failed": {"refractive index": "an error in a change of 76%, against a bar of 3.5% and 18% for predicting no change"}}, "atoms_in_the_cell": {"C": 34, "N": 24, "Si": 39}, "density_g_per_cm3": 2.489, "youngs_modulus_gpa": 202.754, "mean_coordination": 3.505, "mean_bond_length_angstrom": 1.81, "formation_energy_ev_per_atom": -0.099, "pressure_gpa": -6.253, "bulk_modulus_gpa": 127.611, "shear_modulus_gpa": 82.074, "electronic_dielectric_constant": 6.402, "hse06_gap_between_levels_at_gamma_ev": 1.255, "failures": [], "structure_from_the_learned_potential": {"cubic_cell_side_angstrom": 10.707, "positions_angstrom": {"C": [[6.847, 4.305, 5.106], [0.533, 6.866, 10.556], [7.29, 1.163, 4.287], [4.289, 10.279, 3.412], [9.13, 3.583, 2.759], [7.596, 7.08, 5.961], [7.145, 10.608, 4.33], [10.118, 7.631, 5.338], [7.957, 6.942, 9.87], [8.975, 7.662, 6.374], [2.602, 6.299, 0.035], [10.272, 0.89, 10.291], [6.344, 2.818, 1.841], [2.96, 10.492, 8.519], [0.459, 1.686, 4.567], [3.64, 5.265, 5.927], [9.595, 1.472, 0.672], [7.795, 8.238, 6.901], [5.417, 7.41, 8.602], [8.707, 5.025, 2.816], [1.514, 6.592, 1.116], [10.302, 7.025, 6.731], [8.631, 4.535, 7.606], [0.427, 0.435, 4.44], [3.685, 5.516, 7.348], [6.775, 9.829, 9.758], [1.834, 7.012, 9.787], [9.596, 6.088, 2.372], [3.636, 0.957, 8.541], [5.516, 5.072, 10.225], [3.496, 5.015, 4.731], [7.448, 7.266, 4.378], [2.091, 7.888, 8.674], [8.93, 0.901, 1.773]], "N": [[3.711, 4.132, 1.7], [10.191, 1.891, 7.282], [5.118, 1.941, 5.866], [8.188, 3.943, 10.578], [2.333, 2.878, 6.99], [5.879, 2.211, 9.748], [5.003, 8.893, 3.643], [0.853, 4.761, 8.29], [0.032, 4.036, 5.658], [8.138, 1.302, 8.405], [3.241, 3.554, 9.653], [1.08, 9.435, 6.292], [1.98, 8.435, 3.684], [9.777, 9.054, 3.334], [1.254, 4.226, 3.139], [9.695, 9.018, 0.653], [2.845, 9.278, 0.931], [3.636, 8.55, 6.207], [10.249, 9.686, 8.494], [7.293, 9.125, 2.052], [3.065, 0.588, 5.784], [3.926, 1.332, 0.852], [0.226, 4.205, 0.538], [3.678, 2.374, 3.48]], "Si": [[7.182, 5.288, 6.609], [3.528, 8.801, 4.461], [6.533, 3.528, 0.148], [8.596, 5.176, 9.387], [6.062, 6.904, 10.405], [0.564, 5.23, 1.914], [6.722, 8.87, 3.679], [2.031, 8.209, 1.984], [2.217, 9.441, 9.924], [7.072, 8.359, 8.607], [6.733, 2.559, 5.571], [4.167, 1.093, 4.531], [9.808, 0.737, 8.54], [6.123, 9.204, 0.684], [5.445, 5.553, 8.243], [9.291, 7.424, 3.712], [3.739, 7.472, 7.665], [7.827, 2.127, 2.672], [4.112, 2.005, 9.949], [10.35, 5.119, 6.997], [10.68, 3.445, 3.987], [0.111, 5.151, 9.811], [2.648, 9.936, 6.697], [9.502, 3.313, 0.85], [0.348, 9.203, 4.647], [0.496, 8.493, 7.61], [3.691, 1.766, 6.861], [7.252, 5.443, 3.847], [10.662, 9.86, 10.203], [8.93, 9.79, 1.994], [6.846, 0.835, 9.359], [2.495, 4.17, 8.158], [8.505, 2.603, 7.285], [3.745, 4.828, 0.117], [0.725, 2.57, 6.34], [4.153, 10.398, 1.499], [2.993, 4.001, 3.302], [4.555, 2.58, 1.985], [9.432, 7.37, 0.294]]}}, "structure_relaxed_by_dft": {"cubic_cell_side_angstrom": 10.707, "positions_angstrom": {"C": [[6.84, 4.276, 5.159], [0.53, 6.88, 10.506], [7.292, 1.118, 4.322], [4.301, 10.284, 3.411], [9.145, 3.47, 2.809], [7.588, 7.064, 5.939], [7.221, 10.55, 4.348], [10.082, 7.695, 5.364], [7.949, 6.944, 9.749], [8.924, 7.668, 6.342], [2.608, 6.329, 0.083], [10.31, 0.952, 10.293], [6.369, 2.897, 1.886], [2.997, 10.485, 8.528], [0.486, 1.667, 4.598], [3.626, 5.261, 5.939], [9.591, 1.484, 0.692], [7.716, 8.345, 6.801], [5.356, 7.432, 8.576], [8.749, 4.9, 2.952], [1.461, 6.605, 1.124], [10.254, 7.036, 6.762], [8.63, 4.518, 7.599], [0.448, 0.415, 4.442], [3.677, 5.51, 7.352], [6.713, 9.845, 9.722], [1.847, 6.995, 9.787], [9.689, 5.891, 2.705], [3.661, 0.96, 8.564], [5.513, 5.114, 10.211], [3.486, 5.035, 4.732], [7.445, 7.201, 4.344], [2.088, 7.873, 8.658], [8.946, 0.849, 1.77]], "N": [[3.737, 4.133, 1.717], [10.172, 1.901, 7.269], [5.134, 1.913, 5.886], [8.188, 3.977, 10.582], [2.332, 2.865, 7.013], [5.884, 2.246, 9.796], [5.01, 8.904, 3.663], [0.838, 4.744, 8.297], [0.043, 4.034, 5.656], [8.13, 1.348, 8.436], [3.247, 3.568, 9.669], [1.081, 9.451, 6.281], [1.96, 8.475, 3.695], [9.845, 8.97, 3.239], [1.292, 4.142, 3.131], [9.685, 9.063, 0.549], [2.798, 9.309, 0.937], [3.608, 8.536, 6.2], [10.278, 9.735, 8.497], [7.298, 9.108, 2.031], [3.074, 0.585, 5.794], [3.964, 1.334, 0.88], [0.192, 4.226, 0.557], [3.71, 2.377, 3.507]], "Si": [[7.188, 5.31, 6.64], [3.531, 8.786, 4.465], [6.537, 3.576, 0.153], [8.591, 5.181, 9.364], [6.042, 6.959, 10.337], [0.572, 5.2, 1.961], [6.728, 8.813, 3.663], [1.958, 8.241, 1.988], [2.242, 9.421, 9.902], [6.954, 8.45, 8.462], [6.75, 2.523, 5.601], [4.18, 1.078, 4.545], [9.799, 0.778, 8.565], [6.117, 9.178, 0.667], [5.442, 5.55, 8.243], [9.29, 7.374, 3.74], [3.706, 7.469, 7.655], [7.831, 2.067, 2.661], [4.119, 2.019, 9.974], [10.336, 5.129, 6.986], [10.692, 3.42, 3.995], [0.11, 5.155, 9.817], [2.649, 9.939, 6.711], [9.476, 3.314, 0.869], [0.384, 9.155, 4.625], [0.465, 8.513, 7.596], [3.697, 1.761, 6.875], [7.165, 5.354, 3.82], [0.031, 9.945, 10.19], [8.944, 9.737, 1.953], [6.838, 0.86, 9.379], [2.489, 4.169, 8.173], [8.507, 2.613, 7.282], [3.748, 4.856, 0.14], [0.73, 2.578, 6.356], [4.156, 10.39, 1.503], [3.014, 3.989, 3.315], [4.578, 2.581, 2.012], [9.453, 7.584, 10.517]]}}, "run_times": ["melt and quenches on learned NEPs in LAMMPS, and an anneal on PET-MAD-S 1.6, 6 runs (97 to 103 atoms): 5,422 to 5,824 s each on 4 vCPUs (AMD EPYC).", "r²SCAN+rVV10 relaxation in VASP, 6 runs (97 to 103 atoms): 426 to 1,822 s each on 16 vCPUs (AMD EPYC).", "r²SCAN response to a field in VASP, 4 runs (97 to 103 atoms): 1,480 to 3,195 s each on 16 vCPUs (AMD EPYC).", "r²SCAN+rVV10 force constants in VASP, 4 runs (97 to 103 atoms): 684 to 1,531 s each on 16 vCPUs (AMD EPYC).", "r²SCAN+rVV10 elastic constants in VASP, 6 runs (97 to 103 atoms): 745 to 1,542 s each on 16 vCPUs (AMD EPYC).", "HSE06 levels in VASP, 4 runs (97 to 103 atoms): 94 to 110 s each on 16 vCPUs (AMD EPYC).", "r²SCAN optical spectrum in VASP, 4 runs (97 to 103 atoms): 305 to 477 s each on 16 vCPUs (AMD EPYC).", "r²SCAN response to a field in VASP (again, by damped steps, as the Born charges had missed their sum rule), with no result: 17,952 s on 16 vCPUs (AMD EPYC).", "r²SCAN response to a field in VASP (again, by damped steps, as the Born charges had missed their sum rule) (103 atoms): 9,329 s on 16 vCPUs (AMD EPYC)."]}